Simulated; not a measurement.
{"material": "amorphous As₃₃Sb₃₂Te₃₅", "nominal_atomic_percent": {"As": 33.0, "Sb": 32.0, "Te": 35.0}, "how_its_cells_were_made": "A learned potential (a NEP) cooled 6 melts of about 100 atoms (starting temperature 1200 K) at 0.7 to 2.1 K/ps, under 0.3 GPa, and another, PET-MAD, annealed them. VASP, in r²SCAN+rVV10 without spin, then relaxed each glass's atoms and volume at 0 K. The melts were cooled under a load, which was chosen to bring six trial glasses near their measured densities. So fast a quench leaves more disorder than a real glass has, and the composition may really crystallise or unmix.", "cells": 6, "density": {"method": "The volume that VASP's r²SCAN+rVV10 gave after the learned potential's quench.", "known_error": "It was about 4% under the measured density in 32 chalcogenide glasses and films.", "g_per_cm3": 5.67}, "thermal_conductivity": {"method": "Calculated by the harmonic theory of Allen and Feldman, in r²SCAN+rVV10 without spin, by our plane-wave PAW DFT code. That relaxed each cell's atoms again at its volume, to 0.003 eV/Å, and found its force constants by perturbation theory, at 300 eV and Γ. They were interpolated to 4×4×4 wavevectors, with the long-ranged forces of the Born charges. Those forces are left out in cells 2, 3, 4, 5 and 6, and the levels there are smeared by 0.05 eV. A mode's diffusivity sums its couplings to the others by the heat flux, and we gave that sum's delta function a Gaussian's standard deviation of 0.32 meV, which is four spacings of the lower half of the modes. The modes have Bose–Einstein statistics, and the structure is frozen at every temperature. Anharmonicity, the long free paths of sound waves, any electrons' heat and a film's interfaces are left out.", "known_error": "It usually reads low, and it failed its check on changes. For about 35 chalcogenide glasses and films at room temperature, it gave a median of about 0.75 of the measured value, and 0.6 to 1.15 for eight in ten. Most bulk selenides read about 0.7, as did Ge₂Sb₂Te₅, the best-measured film, while one laboratory's films and two Te-rich glasses mostly read high. It followed the changes among bulk Ge–Ga–Se glasses, but among like tellurides it did worse than assuming none. Other temperatures are unchecked, and many such glasses soften or crystallise below 600 K.", "numerical_tests": "In tests on about ten chalcogenide cells, another k-point moved the value at 300 K by up to 4%, and the recommended 500 eV by about 1% at most. Leaving out the Born charges' forces lowered it by 2 to 6%. VASP's force constants, with our own sum, gave 7% more in one cell. Twice the atoms moved GeSe₂'s by −1 ± 3%.", "cautions": ["Some of these results are doubtful; see the notes after them."], "at_300_k_w_per_m_k": 0.148, "its_standard_error_over_the_cells": 0.005, "by_cell_at_300_k_w_per_m_k": {"1": 0.149, "2": 0.134, "3": 0.163, "4": 0.148, "5": 0.136, "6": 0.16}, "thermal_diffusivity_at_300_k_mm2_per_s": 0.117, "by_temperature_w_per_m_k": {"100 K": 0.139, "150 K": 0.145, "200 K": 0.147, "250 K": 0.148, "300 K": 0.148, "400 K": 0.149, "500 K": 0.149, "600 K": 0.149}, "notes_on_the_results": {"cautions": ["In cell 1, some interpolated modes away from Γ are imaginary, and are left out.", "In cell 6, halving or doubling the Gaussian changes the value at 300 K by 11%.", "In cell 6, halving or doubling the Gaussian changes the value at 100 K by 12%.", "Cell 2: Its response to a field was very uneven, or off by over 10% by the program's estimate, so it was run again without the field."]}}, "minimum_thermal_conductivity": {"method": "Cahill and Pohl's formula, for comparison, with the speeds of sound from Voigt's averages of VASP's r²SCAN+rVV10 elastic constants. For those a learned potential proposed how the ions follow a strain.", "known_error": "It reads high. For about 35 chalcogenides, the value at 300 K was a median 1.3 times the measured one, and 1.1 to 2.1 for eight in ten. Such cells' Young's moduli average about 14% under the measured ones, so the speeds are probably a little low.", "longitudinal_and_transverse_speeds_km_per_s": [2.38, 1.29], "at_300_k_w_per_m_k": 0.27, "at_high_temperature_w_per_m_k": 0.28}, "thermodynamics": {"method": "Our harmonic sums over the same r²SCAN+rVV10 modes of our DFT code, at constant volume.", "known_error": "They weren't checked against measurements. They leave out anharmonicity, expansion, the glass transition and the configurational entropy.", "heat_capacity_j_per_g_k": {"100 K": 0.181, "150 K": 0.205, "200 K": 0.215, "250 K": 0.22, "300 K": 0.223, "400 K": 0.226, "500 K": 0.228, "600 K": 0.228}, "vibrational_entropy_at_300_k_j_per_k_and_mole_of_atoms": 46.3, "zero_point_energy_mev_per_atom": 20.6}, "vibrations": {"method": "Our sums over the same harmonic r²SCAN+rVV10 modes and Allen–Feldman diffusivities of our DFT code, with the cells pooled. A participation ratio is 1 where all atoms share a mode's energy equally.", "known_error": "They weren't checked against measurements. In four cells of various glasses, VASP's wavenumbers agreed within about 5 cm⁻¹ (root mean square). So small a cell describes the lowest band poorly, and overstates a localised mode's participation ratio.", "columns": ["per cent of the modes", "their mean diffusivity in mm²/s", "per cent of the conductivity at 300 K", "their mean participation ratio at Γ", "per cent of the infrared intensity at Γ, by the Born charges of cell 1"], "by_wavenumber_per_cm": {"0 to 20": [2.7, 0.559, 13.4, 0.37, 0.5], "20 to 40": [10.9, 0.284, 27.2, 0.46, 6.1], "40 to 60": [14.6, 0.191, 24.4, 0.46, 10.1], "60 to 80": [13.6, 0.146, 17.3, 0.44, 11.5], "80 to 100": [9.6, 0.088, 7.4, 0.35, 15.4], "100 to 120": [6.3, 0.048, 2.6, 0.21, 11.5], "120 to 140": [7.2, 0.038, 2.3, 0.17, 14.4], "140 to 160": [8.6, 0.031, 2.2, 0.16, 12.1], "160 to 180": [7.5, 0.023, 1.4, 0.13, 6.8], "180 to 200": [7.2, 0.018, 1.1, 0.1, 4.7], "200 to 220": [5.8, 0.009, 0.4, 0.07, 3.8], "220 to 240": [4.1, 0.005, 0.2, 0.06, 2.4], "240 to 260": [1.8, 0.002, 0.0, 0.04, 0.7], "260 to 280": [0.1, 0.0, 0.0, 0.03, 0.0]}}, "notes_on_the_results": {"remarks": ["1 of the 6 melts showed Bragg peaks at first, and ended amorphous only when cooled again, faster."]}, "run_times": ["r²SCAN+rVV10 relaxation, perturbation theory with a field and Allen–Feldman sums in our DFT code, 2 runs (99 to 101 atoms): 1,146 to 3,070 s each on 16 vCPUs (AMD EPYC).", "r²SCAN+rVV10 relaxation, perturbation theory and Allen–Feldman sums in our DFT code, 5 runs (99 to 101 atoms): 679 to 2,909 s each on 16 vCPUs (AMD EPYC)."]}